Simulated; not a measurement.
{"material": "amorphous N₅₂Si₄₈ at 2.686 g/cm³", "nominal_atomic_percent": {"N": 52.0, "Si": 48.0}, "how_its_cells_were_made": "Learned potentials (NEPs) cooled 6 melts of about 100 atoms (starting temperature 4100 to 4500 K) at 7.2 to 470 K/ps, at the stated density. Of several coolings of each, the amorphous one of lowest energy was annealed by the learned potential PET-MAD. The amorphous ones were 5 from NEP89 and 1 from the NEP fitted to PBEsol. VASP, in r²SCAN+rVV10 without spin, then relaxed each glass's atoms at 0 K. Springs hindered gas molecules from forming while it was hot. The density is an input. So fast a quench leaves far more dangling bonds than a real film has, and the composition may really crystallise or unmix.", "cell": "Number 1 of 5. One cell's values scatter about the glass's.", "atoms_in_the_cell": {"N": 52, "Si": 48}, "structure": {"method": "A learned potential's quench, last relaxed in r²SCAN+rVV10 by our DFT code.", "cubic_cell_side_angstrom": 10.868, "positions_angstrom": {"N": [[3.63, 2.56, 6.13], [2.01, 8.63, 2.56], [7.62, 4.53, 2.57], [1.34, 1.88, 1.95], [8.35, 9.91, 0.97], [5.54, 6.86, 6.9], [10.31, 8.78, 10.01], [1.49, 0.7, 7.09], [7.62, 2.74, 4.84], [6.42, 7.17, 2.96], [0.95, 6.32, 1.37], [1.33, 3.31, 7.7], [2.57, 4.2, 2.84], [9.62, 4.08, 8.79], [5.67, 10.61, 2.48], [5.67, 9.39, 5.65], [1.15, 5.67, 9.42], [4.91, 6.37, 9.59], [7.95, 0.27, 6.33], [6.99, 6.37, 0.41], [9.05, 8.62, 5.45], [3.12, 10.6, 1.24], [3.51, 4.9, 7.72], [10.39, 0.18, 4.94], [9.79, 2.48, 3.27], [3.63, 1.54, 3.33], [6.71, 0.45, 10.07], [3.74, 7.71, 4.51], [4.42, 7.86, 1.62], [7.2, 5.51, 5.16], [7.54, 2.4, 8.0], [0.14, 0.06, 0.52], [7.44, 1.72, 1.9], [7.31, 5.46, 8.44], [3.15, 3.89, 10.14], [2.14, 8.29, 10.66], [5.56, 0.9, 5.14], [2.37, 1.26, 10.06], [10.65, 1.48, 9.08], [9.87, 2.47, 6.37], [1.75, 9.16, 5.65], [4.82, 2.31, 8.7], [4.85, 1.83, 0.63], [4.98, 4.75, 1.25], [7.13, 3.53, 10.62], [1.31, 2.36, 4.78], [0.36, 7.47, 3.84], [7.5, 8.24, 9.44], [3.41, 7.84, 7.33], [5.12, 3.64, 3.98], [7.73, 10.37, 3.78], [5.87, 4.05, 6.61]], "Si": [[10.09, 9.48, 0.73], [2.01, 8.24, 4.22], [10.52, 1.94, 4.78], [1.27, 0.56, 8.86], [7.47, 10.86, 2.2], [7.89, 3.84, 9.0], [0.51, 7.86, 2.16], [3.05, 8.88, 1.23], [9.2, 7.89, 9.04], [1.97, 2.25, 6.41], [4.61, 8.05, 6.02], [7.1, 9.53, 10.62], [6.61, 1.92, 0.36], [6.63, 5.59, 6.81], [4.63, 7.0, 3.17], [4.47, 3.47, 7.35], [8.21, 2.01, 6.4], [6.01, 10.39, 4.17], [2.21, 2.48, 3.27], [4.35, 0.74, 1.92], [4.5, 2.12, 4.68], [2.19, 4.42, 8.74], [10.53, 2.81, 7.98], [10.33, 5.72, 8.72], [4.27, 4.7, 2.87], [6.73, 4.76, 1.03], [9.96, 8.57, 6.96], [8.1, 2.86, 3.14], [1.11, 9.07, 9.38], [6.16, 7.74, 1.27], [0.6, 10.35, 6.17], [3.8, 2.28, 10.13], [3.97, 5.33, 10.78], [4.24, 6.46, 7.98], [1.04, 4.87, 2.31], [1.74, 0.69, 0.76], [0.12, 6.38, 6.57], [9.75, 7.18, 4.69], [1.91, 6.51, 10.79], [7.71, 6.1, 3.62], [1.71, 8.08, 7.13], [6.66, 6.64, 9.61], [6.21, 0.0, 6.52], [9.88, 1.37, 10.65], [6.24, 1.26, 8.54], [8.82, 10.28, 5.08], [6.44, 3.96, 5.01], [10.72, 2.82, 1.76]]}}, "density": {"method": "It's an input.", "g_per_cm3": 2.69}, "pressure": {"method": "The static pressure at that density, in r²SCAN+rVV10 by our DFT code.", "known_error": "It was within 1.5 GPa of VASP's in 19 films. It depends on the quench, and isn't a prediction of a deposited film's stress.", "gpa": -6.9}, "thermal_conductivity": {"method": "Calculated by the harmonic theory of Allen and Feldman, in r²SCAN+rVV10 without spin, by our plane-wave PAW DFT code. That relaxed the cell's atoms again at its volume, to 0.003 eV/Å, and found its force constants by perturbation theory, at 500 eV and the k-point (¼, ¼, ¼). They were interpolated to 4×4×4 wavevectors, with the long-ranged forces of the Born charges. A mode's diffusivity sums its couplings to the others by the heat flux, and we gave that sum's delta function a Gaussian's standard deviation of 1.7 meV, which is four spacings of the lower half of the modes. The modes have Bose–Einstein statistics, and the structure is frozen at every temperature. Anharmonicity, the long free paths of sound waves, any electrons' heat and a film's interfaces are left out.", "known_error": "It failed its check, and can read far too low. For 17 films of silicon nitride, silicon and carbon at room temperature, it gave a median 0.7 of the measured value, and 0.4 to 1.0 for eight in ten. It told them apart no better than one constant does. Hydrogenated silicon came out at a third of the measured value, and a bulk diamond-like carbon at under a tenth. Three carbon films read 0.8 to 1.5 at room temperature, and 0.4 to 0.9 at 100 K.", "cautions": ["Some of these results are doubtful; see the notes after them."], "at_300_k_w_per_m_k": 1.23, "along_x_y_and_z_at_300_k_w_per_m_k": [1.2, 1.08, 1.4], "by_temperature_w_per_m_k": {"100 K": 0.477, "150 K": 0.755, "200 K": 0.964, "250 K": 1.12, "300 K": 1.23, "400 K": 1.38, "500 K": 1.46, "600 K": 1.52}, "notes_on_the_results": {"cautions": ["In this cell, halving or doubling the Gaussian changes the value at 100 K by 23%."]}}, "dielectric_response": {"method": "Perturbation theory in r²SCAN+rVV10 by our DFT code, on a shifted 2×2×2 mesh, with the ions' part from the harmonic modes at Γ. One soft mode can dominate that part in a cell.", "known_error": "These weren't checked against measurements, and defect levels in a quenched cell's gap can inflate them. In 16 cells the electronic constant was a median 7% above that of a method in VASP, and the static one 11%.", "electronic_dielectric_constant": 5.1, "static_dielectric_constant": 9.19, "mean_born_charges_e": {"N": -2.62, "Si": 2.83}}, "notes_on_the_results": {"remarks": ["One melt gave no relaxation. The relaxation stalled."]}, "run_times": ["r²SCAN+rVV10 relaxation, perturbation theory with a field and Allen–Feldman sums in our DFT code (100 atoms): 937 s on 16 vCPUs (Intel Xeon)."]}